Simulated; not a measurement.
{"series": "Conductors on both sides of about 10 Å of melt-quenched Ta3SiN2", "what_changes": "the conductor", "about": "These values are gathered from the members' own records, and the series may have further members that aren't given here. A pair of members is compared in the methods that have both. The methods disagree on it if two put it in opposite orders, each by more than any stated margin, and it's otherwise too close to tell if one is within that margin. Signs are counted likewise. A percentage is null where the mean size is within the margin. Agreement between methods doesn't show that they're right.", "quantities": [{"quantity": "the specific resistance at 300 K, in fΩ m²", "methods_and_checks": ["Landauer transmission at zero bias between perfect leads, by plane-wave DFT, with every method on one structure. The value is 1/G − (1/G₁ + 1/G₂)/2, where G₁ and G₂ are the ballistic conductances of the two leads alone. Each quenched film is another random sample. In our first ten, a film's three samples spanned a median 19% in resistance, and 5% (but up to 42%) in rigid work. So a difference of that size between members may be chance, however well the methods agree on it. This method missed its lab check. On sharp joins of 27 pairs of elemental metals, the main method differed from the resistances measured in cold, mostly sputtered multilayers by a factor of 1.8 on average, with 16 too high, and several off by over threefold. A magnet counted by a quarter of the sum of its two spins' resistances. Without the 4 pairs that mix most in those samples the mean factor was 1.6. Where two pairs' measurements differ by over 75%, it ordered them rightly 83% of the time. Through a layer of h-BN it was many orders of magnitude under the one measurement, whose transferred sheet may not have been in clean contact. We found no usable measurement for a conducting liner, a residue or a compound's join."], "members": [{"member": "Cu(111)", "note": "The film is disordered, apart from any layering: in its most ordered slice of 16 heavy atoms, the strongest Bragg peak off the normal has 0.81 of a lattice's amplitude, against 0.69 for random places. Of its 18 N atoms, the lower lead bonds to 2 and the upper to none. Other samples, in r²SCAN: 2.77 (0.15 J/m² higher) and 2.53 (0.17 J/m² higher).", "r²SCAN": 2.6, "PBEsol": 2.48, "LAK": 2.68}, {"member": "Ir(111)", "note": "The film is disordered, apart from any layering: in its most ordered slice of 16 heavy atoms, the strongest Bragg peak off the normal has 0.80 of a lattice's amplitude, against 0.69 for random places. Of its 18 N atoms, the lower lead bonds to none and the upper to none. Other samples, in r²SCAN: 4.46 (0.34 J/m² higher) and 3.41 (0.37 J/m² higher).", "r²SCAN": 4.54, "PBEsol": 4.0, "LAK": 4.94}, {"member": "Mo(110)", "note": "The film is disordered, apart from any layering: in its most ordered slice of 16 heavy atoms, the strongest Bragg peak off the normal has 0.80 of a lattice's amplitude, against 0.70 for random places. Of its 20 N atoms, the lower lead bonds to 1 and the upper to 2. Other samples, in r²SCAN: 3.45 (0.52 J/m² higher) and 3.24 (0.56 J/m² higher).", "r²SCAN": 3.78, "PBEsol": 3.54, "LAK": 3.99}, {"member": "NiAl(110)", "note": "The film is disordered, apart from any layering: in its most ordered slice of 16 heavy atoms, the strongest Bragg peak off the normal has 0.83 of a lattice's amplitude, against 0.72 for random places. Of its 22 N atoms, the lower lead bonds to 1 and the upper to 2. Other samples, in r²SCAN: 3.63 (0.03 J/m² higher) and 3.18 (0.12 J/m² higher).", "r²SCAN": 3.22, "PBEsol": 3.04, "LAK": 3.34}, {"member": "Rh(111)", "note": "The film is disordered, apart from any layering: in its most ordered slice of 16 heavy atoms, the strongest Bragg peak off the normal has 0.80 of a lattice's amplitude, against 0.68 for random places. Of its 18 N atoms, the lower lead bonds to none and the upper to 1. Other samples, in r²SCAN: 3.45 (0.07 J/m² higher) and 4.15 (0.11 J/m² higher).", "r²SCAN": 3.2, "PBEsol": 2.97, "LAK": 3.38}, {"member": "Ru(0001)", "note": "The film is disordered, apart from any layering: in its most ordered slice of 16 heavy atoms, the strongest Bragg peak off the normal has 0.77 of a lattice's amplitude, against 0.70 for random places. Of its 18 N atoms, the lower lead bonds to 1 and the upper to 1. Other samples, in r²SCAN: 3.45 (0.33 J/m² higher) and 3.84 (0.42 J/m² higher).", "r²SCAN": 3.42, "PBEsol": 3.2, "LAK": 3.63}, {"member": "RuAl(110)", "note": "The film is disordered, apart from any layering: in its most ordered slice of 16 heavy atoms, the strongest Bragg peak off the normal has 0.81 of a lattice's amplitude, against 0.70 for random places. Of its 18 N atoms, the lower lead bonds to 1 and the upper to 1. Other samples, in r²SCAN: 4.42 (0.29 J/m² higher) and 4.13 (0.62 J/m² higher).", "r²SCAN": 4.16, "PBEsol": 3.95, "LAK": 4.33}, {"member": "W(110)", "note": "The film is disordered, apart from any layering: in its most ordered slice of 16 heavy atoms, the strongest Bragg peak off the normal has 0.78 of a lattice's amplitude, against 0.70 for random places. Of its 20 N atoms, the lower lead bonds to 3 and the upper to 2. Other samples, in r²SCAN: 4.47 (0.12 J/m² higher) and 4.47 (0.46 J/m² higher).", "r²SCAN": 4.25, "PBEsol": 3.89, "LAK": 4.69}], "agreement": {"margin": 0.02, "all methods": {"on_each_member's_sign": {"agree": 8, "disagree": 0}, "on_each_pair's_order": {"agree": 26, "disagree": 2}}, "PBEsol against r²SCAN": {"on_each_member's_sign": {"agree": 8, "disagree": 0}, "on_each_pair's_order": {"agree": 26, "disagree": 1, "too_close_to_tell": 1}, "mean_difference": -0.262, "mean_absolute_difference_as_percent_of_the_mean_size": 7.2, "mean_absolute_difference_in_changes_between_members_as_percent_of_their_mean_size": 17.9}, "LAK against r²SCAN": {"on_each_member's_sign": {"agree": 8, "disagree": 0}, "on_each_pair's_order": {"agree": 27, "disagree": 0, "too_close_to_tell": 1}, "mean_difference": 0.226, "mean_absolute_difference_as_percent_of_the_mean_size": 6.2, "mean_absolute_difference_in_changes_between_members_as_percent_of_their_mean_size": 18.5}}}, {"quantity": "the least rigid work of separation that was found, in J/m²", "methods_and_checks": ["Plane-wave DFT, at 0 K, with the other methods as single points. Each quenched film is another random sample. In our first ten, a film's three samples spanned a median 19% in resistance, and 5% (but up to 42%) in rigid work. So a difference of that size between members may be chance, however well the methods agree on it. The stack is parted at the weakest rigid cut that was found, which may run through the film, along one of its faces or just inside a lead. The rigid work of separation leaves each half's atoms as they were. Works of adhesion missed our lab check, on 12 similar pairs, nearly all with Cu. Clean cells at 0 K differed from the measurements, most of which were made hot, by 99% of their size on average (10 too high)."], "members": [{"member": "Cu(111)", "note": "The film is disordered, apart from any layering: in its most ordered slice of 16 heavy atoms, the strongest Bragg peak off the normal has 0.81 of a lattice's amplitude, against 0.69 for random places. Of its 18 N atoms, the lower lead bonds to 2 and the upper to none. The cut parts the whole film cleanly from the lower lead. Other samples, in r²SCAN: 2.52 and 2.96.", "r²SCAN": 2.78, "PBEsol": 2.98, "RPBE": 2.13}, {"member": "Ir(111)", "note": "The film is disordered, apart from any layering: in its most ordered slice of 16 heavy atoms, the strongest Bragg peak off the normal has 0.80 of a lattice's amplitude, against 0.69 for random places. Of its 18 N atoms, the lower lead bonds to none and the upper to none. The cut leaves the film whole, and tears 12 Ir from the lower lead (whose planes have 12). Other samples, in r²SCAN: 3.91 and 3.78.", "r²SCAN": 3.91, "PBEsol": 4.28, "RPBE": 3.15}, {"member": "Mo(110)", "note": "The film is disordered, apart from any layering: in its most ordered slice of 16 heavy atoms, the strongest Bragg peak off the normal has 0.80 of a lattice's amplitude, against 0.70 for random places. Of its 20 N atoms, the lower lead bonds to 1 and the upper to 2. The cut leaves 15 Ta + 11 N + 4 Si of the film below it and 15 Ta + 9 N + 6 Si above. Other samples, in r²SCAN: 4.20 and 4.60.", "r²SCAN": 5.08, "PBEsol": 5.23, "RPBE": 4.25}, {"member": "NiAl(110)", "note": "The film is disordered, apart from any layering: in its most ordered slice of 16 heavy atoms, the strongest Bragg peak off the normal has 0.83 of a lattice's amplitude, against 0.72 for random places. Of its 22 N atoms, the lower lead bonds to 1 and the upper to 2. The cut leaves the film whole, and tears 1 Ni from the upper lead. Other samples, in r²SCAN: 3.38 and 3.48.", "r²SCAN": 3.57, "PBEsol": 3.72, "RPBE": 2.97}, {"member": "Rh(111)", "note": "The film is disordered, apart from any layering: in its most ordered slice of 16 heavy atoms, the strongest Bragg peak off the normal has 0.80 of a lattice's amplitude, against 0.68 for random places. Of its 18 N atoms, the lower lead bonds to none and the upper to 1. The cut leaves the film whole, and tears 12 Rh from the upper lead (whose planes have 12). Other samples, in r²SCAN: 3.50 and 3.64.", "r²SCAN": 3.61, "PBEsol": 4.03, "RPBE": 2.88}, {"member": "Ru(0001)", "note": "The film is disordered, apart from any layering: in its most ordered slice of 16 heavy atoms, the strongest Bragg peak off the normal has 0.77 of a lattice's amplitude, against 0.70 for random places. Of its 18 N atoms, the lower lead bonds to 1 and the upper to 1. The cut parts the whole film cleanly from the lower lead. Other samples, in r²SCAN: 4.86 and 3.62.", "r²SCAN": 4.68, "PBEsol": 4.94, "RPBE": 3.98}, {"member": "RuAl(110)", "note": "The film is disordered, apart from any layering: in its most ordered slice of 16 heavy atoms, the strongest Bragg peak off the normal has 0.81 of a lattice's amplitude, against 0.70 for random places. Of its 18 N atoms, the lower lead bonds to 1 and the upper to 1. The cut leaves the film whole, and tears 6 Al + 6 Ru from the lower lead. Other samples, in r²SCAN: 4.25 and 4.33.", "r²SCAN": 4.35, "PBEsol": 4.51, "RPBE": 3.64}, {"member": "W(110)", "note": "The film is disordered, apart from any layering: in its most ordered slice of 16 heavy atoms, the strongest Bragg peak off the normal has 0.78 of a lattice's amplitude, against 0.70 for random places. Of its 20 N atoms, the lower lead bonds to 3 and the upper to 2. The cut leaves 8 Ta + 6 N + 3 Si of the film below it and 22 Ta + 14 N + 7 Si above. Other samples, in r²SCAN: 5.05 and 3.95.", "r²SCAN": 4.98, "PBEsol": 5.21, "RPBE": 4.19}], "agreement": {"margin": 0.05, "all methods": {"on_each_member's_sign": {"agree": 8, "disagree": 0}, "on_each_pair's_order": {"agree": 26, "disagree": 1, "too_close_to_tell": 1}}, "PBEsol against r²SCAN": {"on_each_member's_sign": {"agree": 8, "disagree": 0}, "on_each_pair's_order": {"agree": 26, "disagree": 0, "too_close_to_tell": 2}, "mean_difference": 0.243, "mean_absolute_difference_as_percent_of_the_mean_size": 5.9, "mean_absolute_difference_in_changes_between_members_as_percent_of_their_mean_size": 12.4}, "RPBE against r²SCAN": {"on_each_member's_sign": {"agree": 8, "disagree": 0}, "on_each_pair's_order": {"agree": 27, "disagree": 0, "too_close_to_tell": 1}, "mean_difference": -0.721, "mean_absolute_difference_as_percent_of_the_mean_size": 17.5, "mean_absolute_difference_in_changes_between_members_as_percent_of_their_mean_size": 9.4}}}]}